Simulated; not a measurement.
{"formula": "MgP2O6", "space_group": "C2/c", "property": "point defect", "of": {"defect": "interstitial H"}, "method": {"name": "r²SCAN supercell at one k-point, searched from several starting structures in PBEsol, corrected for its size, and set against HSE06's band edges", "program": "VASP 6.6.1, with our DFT code for the band edges and the permittivity, and pydefect 0.10.1 for the correction", "known_error": "Hydrogen's levels were 0.07 eV from measured ones on average in eight semiconductors, though in wide gaps it came out deep where a shallow state is also seen; formation energies were 0.5 eV off for Schottky and Frenkel pairs, nearly all in halides, and a like calculation of neutral oxygen vacancies was 0.8 eV off."}, "notes": ["Charges from +1 to −1 were calculated, in a supercell of 108 atoms whose images lie 10.0 Å apart. There, at one mean-value k-point, away from Γ, VASP relaxed eleven defect structures with PBEsol, and then, with r²SCAN, the best at each charge that the defect held. A relaxation stops, often at its first step in the second functional, once it is predicted to gain under 4 meV more in the first or 8 meV in the second, and that gain is counted. One that runs out of steps may have up to 50 meV left. The size correction (after Kumagai and Oba) uses a static permittivity of 4.6 to 6.0 by axis.", "Only its likeliest places were calculated, so a lower one may have been missed. Only the nearest neighbours are listed, so longer bonds may be left out. HSE06 often makes so wide a gap too narrow, by a few tenths of an eV or, in the widest, by over 2 eV, so levels may lie further from one edge or both than is given, and one just inside the true gap may be missed. The edges' error also passes into the formation energies of charged states, and of those with a shallow or localised carrier.", "The remaining notes are on the crystal's structure and ground state.", "The gap in r²SCAN is typically 20 to 30% too narrow, by our tests."], "caution": "Some of these results are doubtful; see the notes after them.", "structure": {"cell": {"a": 11.749, "b": 8.261, "c": 9.982, "beta": 119.04}, "sites": [["Mg", "4c", 0.25, 0.25, 0], ["Mg", "4e", 0, 0.5526, 0.25], ["P", "8f", 0.0088, 0.2383, 0.4768], ["P", "8f", 0.1972, 0.0096, 0.6967], ["O", "8f", 0.0289, 0.3809, 0.4033], ["O", "8f", 0.0493, 0.2588, 0.9185], ["O", "8f", 0.0759, 0.1072, 0.1517], ["O", "8f", 0.1444, 0.146, 0.5665], ["O", "8f", 0.2016, 0.4191, 0.8246], ["O", "8f", 0.2333, 0.0795, 0.8474]], "relaxed_in": "r²SCAN", "starting_structure": "a calculated one from the Materials Project"}, "values": {"host_band_gap_eV": 7.74, "stable_charges": [1, -1], "transition_levels": [{"charges": "+1/-1", "above_valence_band_eV": 4.49, "below_conduction_band_eV": 3.25}], "formation_energy_with_fermi_level_at_valence_band_top_eV": {"+1": -2.45, "-1": 6.53}, "formation_energy_with_fermi_level_in_mid_gap_eV": 1.42, "growth_for_these_energies": {"favours_the_defect": "most", "chemical_potentials_from_elements_at_0_K_eV": {"H": -0.71}, "in_equilibrium_with": ["H₂ gas at 1000 K and 1 bar"]}}, "ground_state": {"method": "r²SCAN", "program": "our DFT code", "energy_above_hull_meV_per_atom": 0, "magnetic_order": "none"}, "notes_on_the_results": {"notes": ["Aligned by the mean electrostatic potential, HSE06's valence-band top lies 0.87 eV below r²SCAN's, and its conduction-band bottom 0.35 eV above r²SCAN's, whose gap is 6.52 eV with the supercell's settings. Unless it is said below, a deep level stays put while those edges move, so its depth changes by that edge's shift.", "The level (+1/−1) takes more than one electron at once (negative U), and there the charge 0 lies 1.21 eV higher.", "At a charge of +1, it has 1 O at 1.10 Å. At a charge of −1, it has 1 P at 1.39 Å, and one P atom has moved 0.9 Å towards it.", "With the Fermi level at the valence-band top, the formation energy is 3.25 eV at a charge of 0. By these runs that charge is never stable.", "H₂ is taken as no richer than at 1000 K and 1 bar, and all else is at 0 K. Steam and hydrogen's other gaseous compounds are counted only as solids at 0 K, so in a crystal that hydrogen reduces easily the true formation energy is higher. With the Fermi level less than 2.45 eV above the valence-band top, or less than 1.21 eV below the conduction-band bottom, its energy is below zero, so it would form until it had pushed the Fermi level back.", "Another form of this crystal is 2 meV per atom lower, so this one may be unstable to a distortion that this supercell can't hold."]}, "run_times": {"this_property": ["Our DFT code, r²SCAN single point (36 atoms, 30 k-points): 37 s on 4 vCPUs (AMD EPYC).", "Our DFT code, HSE06 single point with band energies (36 atoms, 16 k-points, bands at 1 k-point): 1.8 min on 16 vCPUs (AMD EPYC).", "Our DFT code, r²SCAN single point with band energies (36 atoms, 48 k-points, bands at 4 k-points): 10 s on 16 vCPUs (AMD EPYC).", "Our DFT code, r²SCAN DFPT Γ-point phonons, permittivity and Born charges with their ground state (36 atoms, 30 k-points, further k-points of its own for the field's response): 94 s on 16 vCPUs (AMD EPYC).", "pydefect, finite-size charge corrections, 11 runs: 2 to 3 s each on 4 vCPUs, summing to 23 s.", "Its runs, timed or not, include those on the perfect crystal, and any on an element, but not those behind its hull of competing phases."]}}